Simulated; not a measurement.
{"formula": "NaLi2BP2O8", "space_group": "P-1", "property": "relaxed structure and formation energy", "method": {"name": "r²SCAN", "program": "dft", "known_error": "On oxides and halides in our tests, it missed measured formation enthalpies by 0.07 eV per atom and volumes by 1% on average. Its competing phases and elements may have used any of our builds. Put on one zero, their energies agreed within 0.13 meV per atom in nine of ten, but about one magnetic run in fifty ended in another state."}, "notes": ["A learned potential took the relaxation's first steps, and DFT finished it. No distortion of lower symmetry was looked for, except any that an order of spins or orbitals brings, so the crystal may be unstable against one.", "The hull is built from a list of measured and predicted phases of these elements, in the same method. Most of those were relaxed by a learned potential and then loosely by DFT, which in a few left the potential's cell as it was.", "A label such as Li1 counts that element's sites, in the structure's order.", "Our list of phases has no other structure of this formula, so none was compared.", "The gap in r²SCAN is typically 20 to 30% too narrow, by our tests."], "structure": {"cell": {"a": 5.422, "b": 7.381, "c": 7.983, "alpha": 76.73, "beta": 70.82, "gamma": 87.43}, "sites": [["Na", "2i", 0.2458, 0.1185, 0.2435], ["Li", "2i", 0.1905, 0.4984, 0.3575], ["Li", "2i", 0.3563, 0.4683, 0.9038], ["B", "2i", 0.2489, 0.0469, 0.7339], ["P", "2i", 0.1224, 0.7731, 0.0465], ["P", "2i", 0.3543, 0.7502, 0.5542], ["O", "2i", 0.0034, 0.8622, 0.2163], ["O", "2i", 0.0867, 0.2865, 0.0161], ["O", "2i", 0.1437, 0.6243, 0.555], ["O", "2i", 0.2243, 0.9348, 0.6074], ["O", "2i", 0.3001, 0.6213, 0.0961], ["O", "2i", 0.3032, 0.9322, 0.8935], ["O", "2i", 0.4672, 0.1827, 0.649], ["O", "2i", 0.487, 0.3347, 0.3243]], "relaxed_in": "r²SCAN", "before_relaxation": {"source": "a measured one from the Crystallography Open Database", "space_group": "P-1", "cell": {"a": 5.434, "b": 7.379, "c": 7.984, "alpha": 76.76, "beta": 70.73, "gamma": 87.39}, "sites": [["Na", "2i", 0.2467, 0.1192, 0.2417], ["Li", "2i", 0.19, 0.4977, 0.3582], ["Li", "2i", 0.3545, 0.4677, 0.902], ["B", "2i", 0.2495, 0.0474, 0.734], ["P", "2i", 0.1231, 0.7733, 0.0472], ["P", "2i", 0.3539, 0.7511, 0.5541], ["O", "2i", 0.0016, 0.8605, 0.2177], ["O", "2i", 0.0829, 0.2875, 0.0159], ["O", "2i", 0.1439, 0.6258, 0.5558], ["O", "2i", 0.2243, 0.9347, 0.608], ["O", "2i", 0.3015, 0.6229, 0.0963], ["O", "2i", 0.3015, 0.9334, 0.8952], ["O", "2i", 0.4688, 0.1816, 0.6492], ["O", "2i", 0.4876, 0.334, 0.3259]]}}, "values": {"formation_energy_eV_per_atom": -2.527, "energy_above_hull_meV_per_atom": 0, "cohesive_energy_eV_per_atom": 5.38, "band_gap_eV": 6.77, "gap_is_direct": true, "least_direct_gap_eV": 6.77, "density_g_per_cm3": 2.69, "volume_Å3_per_atom": 10.48, "magnetic_order": "none", "dimensions_of_bonding": 3, "is_polar": false, "nearest_neighbours_Å": {"B–O": 1.46, "P–O": 1.5, "Li–O": 1.87, "Na–O": 2.34}, "neighbours": {"Na": "8 O (5 at 2.34 to 2.44 and 3 at 2.79 to 3.08 Å) [2 more O at 3.28 to 3.31 Å]", "Li1 and Li2": "4 O at 1.87 to 2.05 Å [LiO₄, with angles of 92 to 143°]", "B": "4 O (1 at 1.46, 2 at 1.47 and 1 at 1.49 Å)", "P1 and P2": "4 O at 1.50 to 1.59 Å", "O1 and O6": "1 B at 1.47 Å, 1 P at 1.58 Å (B–O–P 127 to 128°) and 1 Na at 2.38 to 2.44 Å", "O2": "1 P at 1.50 Å, 1 Li at 1.87 Å and 1 Na at 2.34 Å", "O3": "1 P at 1.50 Å, 2 Li at 1.90 and 1.95 Å and 1 Na at 3.08 Å", "O4": "1 B at 1.49 Å, 1 P at 1.59 Å (B–O–P 134°) and 2 Na at 2.44 and 2.88 Å", "O5": "1 P at 1.51 Å and 3 Li (1 at 1.95, 1 at 1.97 and 1 at 2.05 Å)", "O7": "1 B at 1.46 Å, 1 P at 1.57 Å (B–O–P 131°) and 1 Na at 2.79 Å", "O8": "1 P at 1.51 Å, 2 Li at 1.95 and 2.01 Å and 1 Na at 2.43 Å"}, "shortest_distances_of_other_pairs_Å": {"Li–Li": 2.53, "Na–B": 2.93, "Na–Li": 3.11, "Na–P": 3.33}, "lowest_mixture_of_other_formulas": [{"formula": "Li3PO4", "space_group": "Pmn2_1", "share_of_atoms": 0.381, "formation_energy_eV_per_atom": -2.588, "structure_is_from": "the Materials Project"}, {"formula": "Na3BP2O8", "space_group": "C2/c", "share_of_atoms": 0.333, "formation_energy_eV_per_atom": -2.474, "structure_is_from": "the Materials Project"}, {"formula": "BPO4", "space_group": "I-4", "share_of_atoms": 0.286, "formation_energy_eV_per_atom": -2.48, "structure_is_from": "the Materials Project"}], "energy_above_that_mixture_meV_per_atom": -7}, "measured": ["Measured at an unlisted temperature: a = 5.434 Å, b = 7.379 Å, c = 7.984 Å, α = 76.76°, β = 70.73° and γ = 87.39° (Hasegawa and Yamane, Journal of Solid State Chemistry, 2014; COD 1562002). The relaxed volume is 0.2% smaller. In the measured cell, the relaxed fractional coordinates put every atom within 0.03 Å of its measured place.", "Measured: density 2.684 g/cm³ (triclinic, single crystal, from X-ray cell).", "Measured: volume 10.50 Å³/atom (293 K, diffraction)."], "notes_on_the_results": {"notes": ["Through its 8 O, Na shares edges with 1 Na, 1 Li, 2 B and 2 P, and corners with 3 Li, 1 B and 4 P. Through its 4 O, Li1 shares edges with 1 Na and 2 Li, and corners with 1 Na, 1 Li (Li–O–Li 121°) and 4 P. Through its 4 O, Li2 shares edges with 2 Li, and corners with 2 Na, 1 Li (Li–O–Li 121°) and 4 P. Through its 4 O, B shares edges with 2 Na, and corners with 1 Na and 4 P. Through its 4 O, P1 shares corners with 3 Na, 4 Li and 2 B. Through its 4 O, P2 shares edges with 2 Na, and corners with 1 Na, 4 Li and 2 B.", "The formation energy is relative to bcc Na, bcc Li, α-rhombohedral B, black P (measured enthalpies usually start from red P or else from white P, which lies higher) and O₂ molecules.", "The relaxed crystal is itself among the listed phases, one from the Materials Project, and the Materials Project or the COD lists a sample in its space group.", "No moments survive from a start with parallel spins.", "The band gap is direct, at Γ."]}, "run_times": {"relaxation_and_ground_state": ["The learned potential PET-MAD, first guess at the structure, which DFT may not use (28 atoms): 12 s on 4 vCPUs (Intel Xeon).", "r²SCAN single point, 2 runs (28 atoms): 11 s (45 k-points, spin-polarised) and 13 s (144 k-points) on 16 vCPUs (AMD EPYC).", "r²SCAN relaxation (28 atoms, 45 k-points, 8 steps): 25 s on 16 vCPUs (AMD EPYC).", "r²SCAN single point with band energies, 2 runs (28 atoms, 45 k-points): 8 s (bands at 7 k-points) and 21 s (bands at 149 k-points) on 16 vCPUs (AMD EPYC).", "Together these used 22 vCPU-minutes."]}}